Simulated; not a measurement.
{"formula": "La2MgCo2", "space_group": "Immm", "property": "Bader charges", "method": {"name": "r²SCAN, with Bader's analysis of the density", "program": "our DFT code", "known_error": "In our tests on over 100 crystals, our DFT code's and VASP's mean charges of an element differed by 0.01 e in the median, and by about 0.3 e at most, in perchlorates, where our DFT code's match a calculation with all the electrons."}, "notes": ["A Bader charge is not an oxidation state: in a salt it's usually smaller, and in an alloy it also counts how the atoms share the space.", "Our own script averages the atoms' charges, and gives any maximum of the density on a bond between two like atoms of a non-metal or metalloid to those atoms.", "Electrons between the atoms, as in an electride, count as an atom's unless the density has a maximum there.", "The remaining notes are on the crystal's structure and ground state.", "r²SCAN puts the magnetic metals Cr, Fe and Co too low in energy beside many of their compounds, so one that has been made can seem unstable, most of all where that element is among its competing phases.", "r²SCAN can give a metal moments that are too large, or that the real one lacks, and can choose the wrong order."], "caution": "The crystal's structure or ground state is in some doubt; see the notes after the results.", "structure": {"cell": {"a": 4.411, "b": 5.869, "c": 8.865}, "sites": [["La", "4i", 0, 0, 0.2957], ["Mg", "2b", 0, 0.5, 0.5], ["Co", "4g", 0, 0.3095, 0]], "relaxed_in": "r²SCAN", "starting_structure": "a guess, made by putting other elements into a known structure and scaling its cell"}, "values": {"mean_charges_e": {"La": 1.03, "Mg": 1.05, "Co": -1.56}, "mean_basin_volumes_Å3": {"La": 25.4, "Mg": 11.3, "Co": 26.3}}, "ground_state": {"method": "r²SCAN", "program": "our DFT code", "energy_above_hull_meV_per_atom": 138, "magnetic_order": "antiferromagnetic"}, "notes_on_the_results": {"notes": ["The remaining notes are on the crystal's structure and ground state.", "Another structure of this formula, one from Alexandria in space group Cmmm, lies 83 meV per atom below the crystal.", "In its magnetic order, a distortion strains the crystal by up to 2.0% and shifts atoms by up to 0.09 Å, which is averaged out in the structure that is given."]}, "run_times": {"this_property": ["Our DFT code, r²SCAN single point with Bader charges (10 atoms, 384 k-points, spin-polarised): 71 s on 16 vCPUs (AMD EPYC)."]}}